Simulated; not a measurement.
{"step": "CH3C(C)C(C)CH2* → CH3C(C)C(C)CH* + H*", "face": "Ru(10-11)", "about": "Part of a network of reactions for the thermal atomic layer deposition of Ru on itself. The slab was cut from the crystal at rev-vdW-DF2's lattice (a = 2.711, c = 4.276 Å), and is 6.5 Å thick, with its lowest 50% of atoms held. In rev-vdW-DF2 its surface energy is 10% above that of the lowest face that was tried, (0001). In rev-vdW-DF2's tests of this slab with Cl, CO and an adatom, a finer k-mesh than the energies' moved an energy of adsorption by up to 0.02 eV (1.0%), a wider cell (where the site was the same) by 0.008 eV (0.4%), and more held layers by 0.09 eV (4.8%), where the percentages are of those energies' mean size.", "method": "Plane-wave PAW DFT in our DFT code. rev-vdW-DF2 made the structures and vibrations, from starts that learned potentials proposed, and r²SCAN+rVV10, optB88-vdW and RPBE are single points on those structures. optB88-vdW is close kin to rev-vdW-DF2, so their agreement shows little, and RPBE has no dispersion, so it binds large fragments too weakly. A star marks what is adsorbed. Each fragment is alone in its cell on a clean face, where a film that grows is crowded and rough. Energies are electronic, with no zero-point energy unless they say so. The slab is Ru56, with its lowest 28 atoms held, in a cell of 0.93 nm² by 25 Å, with a dipole correction. Its k-mesh is 2×2 shifted for structures and 3×3 for energies, which are extrapolated from a Gaussian smearing of 0.2 eV. Each energy had a search for lower electronic states. rev-vdW-DF2's also tested for a magnet, and the other methods have spin only where it found one. Wavenumbers are with the slab held still, so by the reduced mass the stretch of a bond to one of its atoms is too low, by up to about half where that atom is much the lighter. Reactants and products are each at their lowest found, and apart, from runs that aren't among those timed here. Atoms count as bonded within 1.22 times the sum of their covalent radii plus 0.1 Å, and hollows of different stacking aren't told apart.", "search": "The learned potential PET-MAD began 18 scans and 40 guesses with the bonds half made, and refined the lowest, which it also tried at 24 other places. Another learned potential climbed from 32 copies of the lowest tops. DFT tried 2 of the lowest paths, and a lower one may exist. Moves between sites and conformers are taken to be faster than the step. One calculator jumped between all these structures, which is the likely cause of any warning on its trajectory's energy.", "known_errors": ["Against 15 barriers of small molecules on Ru, Rh, Ir and NiAl, derived from measurements (three are those of functionals that match molecular beams, one of them RPBE), the mean absolute error was 0.41 eV (46% of the mean size) in rev-vdW-DF2, 0.50 (55%) in r²SCAN+rVV10, 0.35 (39%) in optB88-vdW and 0.16 (18%) in RPBE. On average rev-vdW-DF2 put the 7 from the gas 0.56 eV (77%) too low, the 5 splittings on the surface 0.29 eV (31%) too low and the 3 recombinations 0.28 eV (22%) too high. In rev-vdW-DF2, 29 differences between them of over 0.2 eV (0.87 on average) were 58% off, and 86% had the right sign. So rev-vdW-DF2 missed our pass mark (0.2 eV and 25%, with differences under 50% off and 85% right in sign). RPBE met it. Trends between faces are barely tested. No measured case had a halogen, a precursor or a large ligand, or was on Mo or a silicide.", "A random 162 steps were searched again on PET-MAD alone, about three times as hard and from another seed. In rev-vdW-DF2 its top was over 0.1 eV lower (about 14% of a typical barrier) in 24, and that much higher in 11. Only 10 of the lower ones were converged saddles that lead to the products, and those were at most 0.5 eV lower.", "As a test of the program alone, VASP made r²SCAN+rVV10 single points on the same structures for 1099 steps of smaller fragments without spin. Its barriers differed from our DFT code's by a mean 0.004 eV (0.6% of their mean size), and by at most 0.03."], "outcome": "The top is a saddle that was converged on DFT's forces, with a negative curvature along its mode. DFT relaxations from its two sides gave the structures before and after it. Those could stop at 0.05 eV/Å, so either may be a shelf and no true minimum.", "top_above_the_reactants_eV": {"rev-vdW-DF2": 0.69, "r²SCAN+rVV10": 0.69, "optB88-vdW": 0.8, "RPBE": 0.79, "range": "0.11 eV, 15% of their mean size (0.11 eV without RPBE)"}, "reaction_energy_eV": {"rev-vdW-DF2": 0.01, "r²SCAN+rVV10": -0.06, "optB88-vdW": 0.14, "RPBE": 0.12, "range": "0.20 eV, of values near zero (0.20 eV without RPBE)", "signs": "differ"}, "rates": {"about": "By transition-state theory, at kT/h over the highest in free energy of the top and the two sides, with no tunnelling, diffusion or count of equivalent paths. Where two fragments meet, a constant is per site, and is to be multiplied by both coverages. The adsorbate's atoms vibrate harmonically on a rigid slab, with imaginary modes and those under 50 cm⁻¹ raised to that, which understates the entropy of what is loosely bound.", "°C": [200, 300, 400], "forward": {"rev-vdW-DF2_zero_point_change_to_the_top_eV": -0.16, "rev-vdW-DF2_prefactor_over_the_top_at_300_°C_per_s": "9.4e+12", "log10_rate_constant_per_s": {"rev-vdW-DF2": [7.3, 8.4, 9.1], "r²SCAN+rVV10": [7.3, 8.4, 9.1], "optB88-vdW": [6.1, 7.4, 8.3], "RPBE": [6.3, 7.5, 8.4], "range": [1.2, 1.0, 0.8], "range_without_RPBE": [1.2, 1.0, 0.8]}}, "backward": {"rev-vdW-DF2_zero_point_change_to_the_top_eV": -0.01, "rev-vdW-DF2_prefactor_over_the_top_at_300_°C_per_s": "1.1e+13", "log10_rate_constant_per_s": {"rev-vdW-DF2": [5.8, 7.2, 8.1], "r²SCAN+rVV10": [5.1, 6.5, 7.5], "optB88-vdW": [6.0, 7.3, 8.2], "RPBE": [6.0, 7.2, 8.1], "range": [0.9, 0.8, 0.7], "range_without_RPBE": [0.9, 0.8, 0.7]}}}, "in_rev-vdW-DF2": {"apart": {"CH3C(C)C(C)CH2*": "C to 4 Ru (×2); C to 1 Ru (×3)", "CH3C(C)C(C)CH*": "C to 4 Ru (×2); C to 1 Ru (×2); C to 2 Ru", "H*": "H to 3 Ru"}, "along_the_path": {"before": {"eV_against_the_top_on_the_structures_mesh": -0.7, "parting_C3–H4_Å": 1.1, "bonded": "C to 4 Ru (×2); C to 1 Ru (×3)"}, "top": {"eV_against_the_top_on_the_structures_mesh": 0.0, "parting_C3–H4_Å": 1.65, "bonded": "C to 4 Ru (×2); C to 1 Ru (×2); C to 2 Ru; H to 1 Ru"}, "after": {"eV_against_the_top_on_the_structures_mesh": -0.56, "parting_C3–H4_Å": 2.85, "bonded": "C to 4 Ru (×2); C to 1 Ru (×2); C to 2 Ru; H to 2 Ru"}}, "at_the_top": {"bonds_to_the_slab_Å": {"C1–Ru(s)": [2.02, 2.08, 2.21, 2.35], "C2–Ru(s)": [2.17], "C3–Ru(s)": [2.12, 2.19], "H4–Ru(s)": [1.68], "C6–Ru(s)": [2.23], "C7–Ru(s)": [2.1, 2.13, 2.17, 2.3]}, "own_bonds_Å": {"C1–C2": 1.45, "C2–C3": 1.5, "C2–C6": 1.47, "C6–C7": 1.46, "C6–C8": 1.5}, "bader_charge_e": -1.38, "bader_charges_e": {"C1": -0.53, "C2": -0.06, "C3": -0.27, "C6": -0.05, "C7": -0.55, "C8": 0.02}, "work_function_eV": {"clean": 5.2, "with_it": 4.55}, "d_band_centre_of_the_bonded_atoms_when_clean_eV": -1.38, "largest_move_of_a_slab_atom_Å": 0.13, "wavenumbers_cm-1": "886i 121 154 172 250 292 316 342 365 423 452 515 533 560 600 626 739 801 924 990 1051 1071 1175 1201 1269 1347 1412 1420 1771 2917 2971 3003 3017", "structure_Å": "C1 0.00 0.00 0.88; C2 1.07 0.56 1.67; C3 2.23 -0.40 1.63; H4 3.58 0.55 1.73; H5 2.43 -1.05 2.49; C6 1.04 2.02 1.87; C7 0.11 2.70 0.98; C8 1.91 2.69 2.90; H9 1.97 3.77 2.71; H10 2.93 2.27 2.92; H11 1.46 2.53 3.89; Ru(s) 1.41 1.49 -0.26; Ru(s) 1.42 -1.30 -0.20; Ru(s) -1.27 1.43 0.04; Ru(s) -1.28 -1.33 0.05; Ru(s) 3.65 0.06 0.12; Ru(s) 1.39 4.15 -0.26; Ru(s) -1.22 4.12 0.10"}}, "run_times": ["a search for a fragment's poses with the learned potential PET-MAD (67 atoms): 486 s on 16 vCPUs (AMD EPYC).", "a search for a step's saddles with the learned potential PET-MAD (67 atoms): 679 s on 16 vCPUs (AMD EPYC).", "rev-vdW-DF2 search for a saddle and its ends in our DFT code, with the learned potential PET-MAD choosing the steps (67 atoms): 598 s on 16 vCPUs (Intel Xeon).", "rev-vdW-DF2 relaxation of a slab in our DFT code (56 atoms): 27 s on 16 vCPUs (AMD EPYC).", "rev-vdW-DF2 single point on a slab in our DFT code, with a search for lower electronic states, 3 runs (56 to 67 atoms): 19 to 386 s each on 16 vCPUs (AMD EPYC).", "r²SCAN+rVV10 single point on a slab in our DFT code, with a search for lower electronic states, 2 runs (56 to 67 atoms): 107 to 228 s each on 16 vCPUs (AMD EPYC, Intel Xeon).", "optB88-vdW single point on a slab in our DFT code, with a search for lower electronic states, 2 runs (56 to 67 atoms): 68 to 70 s each on 16 vCPUs (Intel Xeon).", "RPBE single point on a slab in our DFT code, with a search for lower electronic states, 2 runs (56 to 67 atoms): 29 to 159 s each on 16 vCPUs (AMD EPYC, Intel Xeon).", "searches for saddles and their ends with a learned potential, and not DFT (67 atoms): 8 s on one shared H100.", "rev-vdW-DF2 force constants of an adsorbate by finite differences in our DFT code, 2 runs (67 atoms): 547 to 1,845 s each on 16 vCPUs (Intel Xeon)."]}